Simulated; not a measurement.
{"material": "amorphous Sn₇₂Al₂₈ oxide", "family": "amorphous oxide semiconductors", "design": {"base": "Sn", "second": "Al", "second_percent": 28, "third": null, "third_percent": 0, "fourth": null, "fourth_percent": 0}, "nominal_atomic_percent": {"Al": 9.79, "O": 65.03, "Sn": 25.17}, "method": "One cell of this glass, which learned potentials quenched from the melt and DFT then relaxed. One cell's values scatter about the glass's. Springs kept the hot anions from pairing. So fast a quench leaves more disorder than a real glass has, and the composition may really crystallise or unmix. VASP then calculated the cells in r²SCAN+rVV10 at one k-point, without spin. A cell counts as relaxed if no force is over 0.15 eV/Å. A learned potential proposes how the ions follow a strain or a field, and directions in which it slides are pinned. That can leave one cell's modulus a fifth too high. The moduli are Voigt's averages, an upper bound. Neighbours are counted within 1.32 times the cation's usual distance to its three nearest anions, and their means are over the cations. The mean bond length averages each kind of bond's median. The formation energy is from the elements' crystals and molecules, whose runs had their own cutoff and k-meshes, with no correction. The electrons' responses are plain r²SCAN's. ε∞ is from our DFT code, by perturbation theory on a 3×3×3 mesh, with the cells as VASP had relaxed them. The ions' part of κ is VASP's, with Born charges from a finite field at one k-point. The spectrum is VASP's, of independent electrons on a 3×3×3 mesh, with the empty bands raised by HSE06's shift. Tauc's line is fitted where α is 30,000 to 200,000 per cm, and no gap is given where it ends well below the cells' lowest transitions. The index is at 633 nm, from our DFT code's ε∞, with that spectrum's dispersion.", "check_against_measurements": {"summary": "Against measurements on dense films and bulk glasses of oxides and oxynitrides, this method's mean error, and its root-mean-square error in a change, were: density 1% low and 5% (45 cases); Young's modulus 18% low and 21% (29 cases); index 1% high and 3% (34 cases); dielectric constant κ 3% low and 37% (76 cases); Tauc gap 13% low and 23% (31 cases, and 1 with no value). Over amorphous materials of all sorts, they were 1% high and 2% for 50 bond lengths, and 1% high and 13% for 53 coordination numbers. No formation energy or thermal conductivity was compared. Those cases had ε∞ from VASP's finite field at one k-point, so the index and κ with our DFT code's ε∞ haven't been compared with measurements.", "properties": {"density": {"bar": "met", "least_change_taken_as_resolved": "12%"}, "Young's modulus": {"bar": "missed, with an error in a change of 21% (23% among films), against a bar of 11% and 64% for predicting no change", "least_change_taken_as_resolved": "26%"}, "refractive index": {"bar": "missed, with an error in a change of 4.1% among films, against a bar of 3.5% and 19% for predicting no change", "least_change_taken_as_resolved": "7%"}, "dielectric constant κ": {"bar": "missed, with an error in a change of 37% (45% among films), against a bar of 15% and 90% for predicting no change", "least_change_taken_as_resolved": "57%"}, "mean bond length": {"bar": "missed, with an error in a change of 2.7% among films, against a bar of 2% and 22% for predicting no change", "least_change_taken_as_resolved": "4%"}, "mean coordination number": {"bar": "missed, with an error in a change of 13% (15% among films), against a bar of 10% and 69% for predicting no change", "least_change_taken_as_resolved": "17%"}}}, "atoms_in_the_cell": {"Al": 10, "O": 65, "Sn": 25}, "density_g_per_cm3": 5.592, "youngs_modulus_gpa": 121.148, "mean_coordination": 5.514, "mean_bond_length_angstrom": 2.011, "formation_energy_ev_per_atom": -2.076, "static_dielectric_constant": 13.65, "refractive_index": 1.992, "bulk_modulus_gpa": 101.086, "shear_modulus_gpa": 46.586, "electronic_dielectric_constant": 3.817, "hse06_gap_between_levels_at_gamma_ev": 2.808, "failures": [], "structure_from_the_learned_potential": {"cubic_cell_side_angstrom": 10.855, "positions_angstrom": {"Al": [[6.241, 9.046, 1.223], [0.439, 6.532, 5.963], [0.426, 8.555, 8.27], [8.324, 9.091, 9.544], [2.278, 0.211, 9.168], [5.175, 9.511, 5.481], [10.022, 7.459, 10.763], [3.368, 10.599, 1.258], [3.087, 5.228, 5.818], [7.312, 1.415, 10.071]], "O": [[4.798, 3.981, 8.316], [0.803, 6.992, 7.615], [8.358, 3.604, 1.426], [2.958, 7.477, 1.32], [0.633, 0.725, 9.638], [7.395, 1.005, 0.939], [2.592, 9.713, 2.595], [5.393, 2.261, 6.541], [2.514, 4.925, 2.336], [8.539, 0.006, 9.793], [5.859, 0.553, 9.197], [7.487, 9.696, 2.312], [1.8, 9.638, 8.026], [5.539, 0.108, 4.513], [8.719, 2.971, 4.804], [10.401, 5.965, 0.688], [9.819, 9.447, 7.976], [8.882, 9.925, 4.965], [8.473, 1.075, 3.262], [10.26, 7.84, 5.515], [1.979, 6.446, 5.11], [10.515, 9.986, 2.518], [6.06, 2.713, 10.318], [10.582, 4.978, 6.249], [6.834, 5.246, 4.875], [4.12, 3.989, 5.032], [5.376, 2.246, 2.995], [6.481, 8.335, 5.207], [4.809, 5.33, 0.02], [6.645, 8.994, 10.385], [2.696, 1.061, 4.736], [0.234, 3.597, 1.475], [3.078, 1.668, 10.107], [1.046, 9.716, 4.742], [5.831, 7.513, 1.886], [2.863, 9.965, 10.523], [2.273, 1.154, 1.706], [4.438, 5.956, 6.74], [4.858, 10.018, 7.087], [8.383, 6.647, 6.672], [9.216, 8.92, 0.399], [0.693, 7.418, 3.01], [8.868, 2.405, 9.597], [7.821, 5.084, 10.364], [5.865, 5.001, 2.415], [3.028, 0.981, 7.717], [10.06, 4.768, 3.569], [7.375, 9.129, 7.969], [8.455, 1.094, 7.041], [0.624, 8.171, 10.014], [4.225, 6.866, 3.761], [0.706, 3.561, 9.83], [0.236, 0.792, 6.664], [4.132, 7.98, 9.171], [7.586, 4.267, 7.193], [8.94, 7.413, 9.388], [10.329, 1.391, 1.188], [0.048, 1.689, 3.984], [9.89, 5.07, 8.882], [5.074, 10.384, 1.514], [6.235, 6.659, 8.589], [8.467, 7.153, 3.501], [2.204, 4.38, 7.063], [2.479, 5.986, 9.515], [3.443, 9.139, 5.287]], "Sn": [[9.578, 2.84, 2.847], [8.417, 8.604, 6.394], [2.127, 10.641, 6.261], [6.469, 6.892, 3.718], [6.49, 0.628, 2.752], [9.883, 8.526, 3.695], [4.487, 1.963, 4.75], [5.709, 4.322, 6.422], [9.051, 10.719, 1.279], [2.549, 7.927, 10.344], [8.772, 4.859, 5.477], [1.269, 0.274, 3.277], [9.604, 4.037, 10.638], [2.527, 8.083, 3.856], [0.627, 5.465, 2.333], [9.85, 0.829, 8.416], [9.411, 1.064, 5.322], [0.964, 5.025, 8.382], [4.457, 5.897, 8.881], [8.007, 5.847, 8.497], [4.59, 2.035, 8.659], [5.561, 9.373, 8.735], [4.163, 5.98, 1.871], [1.225, 2.123, 0.259], [6.461, 4.21, 0.685]]}}, "structure_relaxed_by_dft": {"cubic_cell_side_angstrom": 10.83, "positions_angstrom": {"Al": [[6.239, 9.015, 1.222], [0.439, 6.519, 5.94], [0.424, 8.536, 8.254], [8.308, 9.076, 9.512], [2.277, 0.207, 9.152], [5.155, 9.476, 5.465], [9.992, 7.44, 10.743], [3.365, 10.587, 1.259], [3.08, 5.22, 5.785], [7.295, 1.407, 10.038]], "O": [[4.783, 3.97, 8.297], [0.806, 6.98, 7.589], [8.344, 3.596, 1.428], [2.952, 7.446, 1.348], [0.634, 0.723, 9.619], [7.375, 1.011, 0.935], [2.588, 9.696, 2.586], [5.4, 2.25, 6.517], [2.511, 4.898, 2.347], [8.532, 0.012, 9.774], [5.846, 0.539, 9.166], [7.483, 9.669, 2.313], [1.796, 9.619, 8.011], [5.526, 0.102, 4.506], [8.696, 2.97, 4.818], [10.379, 5.947, 0.691], [9.795, 9.431, 7.957], [8.87, 9.912, 4.947], [8.444, 1.086, 3.264], [10.227, 7.812, 5.478], [1.964, 6.423, 5.068], [10.493, 9.978, 2.501], [6.052, 2.706, 10.276], [10.567, 4.961, 6.253], [6.818, 5.23, 4.87], [4.111, 3.978, 5.008], [5.34, 2.229, 2.961], [6.473, 8.313, 5.191], [4.784, 5.297, 0.02], [6.641, 8.98, 10.36], [2.691, 1.064, 4.724], [0.249, 3.592, 1.481], [3.076, 1.666, 10.088], [1.021, 9.712, 4.741], [5.828, 7.478, 1.872], [2.855, 9.939, 10.508], [2.274, 1.161, 1.706], [4.423, 5.954, 6.72], [4.813, 9.971, 7.073], [8.365, 6.635, 6.659], [9.192, 8.899, 0.4], [0.686, 7.416, 2.973], [8.851, 2.405, 9.567], [7.797, 5.084, 10.354], [5.863, 4.963, 2.424], [3.021, 0.986, 7.698], [10.039, 4.764, 3.578], [7.354, 9.116, 7.944], [8.413, 1.071, 7.023], [0.615, 8.159, 9.998], [4.232, 6.832, 3.76], [0.713, 3.546, 9.797], [0.233, 0.819, 6.652], [4.115, 7.955, 9.182], [7.567, 4.257, 7.196], [8.923, 7.402, 9.357], [10.312, 1.393, 1.183], [0.052, 1.704, 3.978], [9.864, 5.067, 8.867], [5.067, 10.346, 1.515], [6.203, 6.657, 8.581], [8.444, 7.129, 3.461], [2.214, 4.372, 7.048], [2.448, 5.972, 9.505], [3.425, 9.102, 5.259]], "Sn": [[9.556, 2.841, 2.849], [8.394, 8.591, 6.368], [2.125, 10.613, 6.245], [6.457, 6.863, 3.704], [6.479, 0.621, 2.746], [9.848, 8.514, 3.665], [4.481, 1.962, 4.732], [5.695, 4.316, 6.412], [9.033, 10.705, 1.257], [2.532, 7.902, 10.349], [8.755, 4.854, 5.48], [1.264, 0.283, 3.273], [9.585, 4.029, 10.614], [2.533, 8.051, 3.808], [0.631, 5.452, 2.34], [9.83, 0.832, 8.388], [9.385, 1.069, 5.31], [0.951, 5.004, 8.347], [4.42, 5.882, 8.857], [7.975, 5.84, 8.486], [4.585, 2.025, 8.635], [5.543, 9.326, 8.711], [4.163, 5.936, 1.873], [1.226, 2.119, 0.26], [6.447, 4.191, 0.686]]}}, "run_times": ["r²SCAN response to a field in our DFT code, 4 runs (100 to 103 atoms): 25 to 29 s each on one H100."]}